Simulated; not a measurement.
{"formula": "CsErVBr6", "space_group": "P312", "property": "effective masses", "method": {"name": "r²SCAN+U+rVV10 without spin–orbit coupling or phonons, as the bare bands' conductivity masses, averaged over each edge's carriers at 300 K", "program": "Our DFT code and BoltzTraP2 26.3.1"}, "notes": ["A carrier's mass is the harmonic mean over directions.", "The distance to the next band is the least at one k-point, among the states within 0.1 eV of the edge.", "A density-of-states mass is that of one band with both spins which would hold as many carriers.", "Real 4f levels, which are left out, can lie within the gap, and then take the place of a band edge.", "The moments are held in their order, which a real crystal may have lost at 300 K. Another order, even of nearly the same energy, can halve or double a heavy mass.", "Values are capped at 50 mₑ. A heavier mass is only rough, and the interpolation's noise can make it far too light.", "These masses can depend strongly on the U, and with the same U two codes differed by a quarter in one of our tests. Real carriers in such a crystal may hop as small polarons, which are left out.", "Coordinates of k are in the reciprocal axes of the conventional cell.", "The remaining notes are on the crystal's structure and ground state.", "Er is calculated as trivalent, with its 4f electrons held in the core, so their moment and levels are left out. Its PAW file is pslibrary's, regenerated with an added f projector that was set by agreement with VASP.", "In our tests on five chlorides and bromides, the gap in r²SCAN with a U was up to 1.5 eV too narrow.", "r²SCAN+U+rVV10 can choose the wrong magnetic order, or give one to a crystal that really has none."], "caution": "Some of these results are doubtful; see the notes after them.", "structure": {"cell": {"a": 6.909, "c": 8.206}, "sites": [["Cs", "1a", 0, 0, 0], ["Er", "1d", "1/3", "2/3", 0.5], ["V", "1f", "2/3", "1/3", 0.5], ["Br", "6l", 0.3666, 0.0115, 0.3099]], "relaxed_in": "r²SCAN+U+rVV10 (U = 1 eV on V)", "starting_structure": "a calculated one from the Alexandria database"}, "values": {"electron_mass_mₑ": 8.0, "electron_masses_by_direction_mₑ": {"in the ab plane": 7.1, "along c": 11}, "electron_density_of_states_mass_mₑ": 5.6, "effective_density_of_conduction_states_at_300_K_per_cm3": 3.3e+20, "conduction_bottom_at": "near k = (0.33, 0.33, 0.33)", "distance_to_the_next_conduction_band_of_its_spin_eV": 0.01, "distance_to_the_conduction_bottom_of_the_other_spin_eV": 0.21, "hole_mass_mₑ": 30, "hole_masses_by_direction_mₑ": {"in the ab plane": 25, "along c": "over 50"}, "hole_density_of_states_mass_mₑ": 13, "effective_density_of_valence_states_at_300_K_per_cm3": 1.2e+21, "valence_top_at": "M", "distance_to_the_next_valence_band_of_its_spin_eV": 0.0, "distance_to_the_valence_top_of_the_other_spin_eV": 1.62}, "ground_state": {"method": "r²SCAN+U+rVV10", "program": "our DFT code", "energy_above_hull_meV_per_atom": 46, "magnetic_order_without_4f_moments": "ferromagnetic", "kind_of_order_is_decided_in_this_method": false}, "notes_on_the_results": {"notes": ["Holes, whose edge lies at M: 24.7 mₑ in the ab plane and 53 along c, with a harmonic mean of 30.0. Their density-of-states mass, that of one band with both spins which would hold as many carriers as all their valleys do, is 13.0 mₑ. At the edge's own wavevector, the next band of its spin lies 0.08 eV lower. Among the states within 0.1 eV of the edge, that vertical distance falls to zero. The other spin's edge lies about 1.62 eV lower.", "HSE06 puts the conduction bottom at M, so the electrons' masses may differ from these.", "The remaining notes are on the crystal's structure and ground state.", "The magnetic order is undecided, since the lowest states are too close to rank with confidence."], "on_the_method": {"known_error": "We have no test on magnets or on bands as narrow as its electrons' and holes', whose masses depend strongly on the functional and the U, and whose real carriers often hop as small polarons."}}, "run_times": {"this_property": ["Our DFT code, r²SCAN+U+rVV10 single point with band energies, 5 runs (9 atoms, 150 k-points, spin-polarised): from 12 s (bands at 27 k-points) to 97 s (bands at 320 k-points) on 16 vCPUs, summing to 3.2 min.", "BoltzTraP2, band interpolation and Boltzmann transport (9 atoms, 9 bands, 113 irreducible k-points): 4 s on 4 vCPUs (AMD EPYC).", "Together these used 52 vCPU-minutes."]}}